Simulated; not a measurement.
{"formula": "SnGe", "space_group": "F-43m", "property": "surface energy and work function", "of": {"face": "(1 1 0)", "termination": "SnGe, with SnGe at 2.17 Å beneath it as cut"}, "method": {"name": "r²SCAN on a slab", "program": "dft", "known_error": "In our r²SCAN tests, work functions were 0.2 eV too low on average and up to 0.7 (37 faces of 16 crystals), and five elements' mean surface energies within 21% of measurement; compounds' are untested."}, "notes": ["The surface stress is rough: in our test on one face of a metal, it went from 0.8 to 1.9 N/m with the mesh and the thickness.", "The cut breaks 7.5 Sn–Ge (2.65 Å) bonds per nm², for the two new faces together.", "The slab is bare and stoichiometric. A learned potential (PET-OMat) chose its cut and starting positions, from which r²SCAN relaxed it. A reconstruction may have been missed, and no other thickness was tried.", "The values leave out spin–orbit coupling.", "The remaining notes are on the crystal's structure and ground state.", "r²SCAN puts grey tin, the reference for Sn, about 0.1 eV per atom too far below white tin, the metal (against the real difference in Mehl et al., arXiv:2010.07168). So a metal's formation energy can be about 0.1 eV too high for each Sn atom, as our fit to measured intermetallics also finds, with a wide scatter. That changes its energy above the hull only where elemental Sn is a competing phase."], "caution": "The crystal's structure or ground state is in some doubt; see the notes after the results.", "values": {"surface_energy_J_per_m2": 0.85, "work_function_eV": 4.62, "tensile_surface_stress_averaged_over_directions_N_per_m": 0.5, "outer_atoms_move_out_from_slab_middle_A": {"Sn": -0.48, "Ge": 0.35}}, "structure": {"cell": {"a": 6.129}, "sites": [["Sn", "4a", 0, 0, 0], ["Ge", "4c", 0.25, 0.25, 0.25]], "relaxed_in": "r²SCAN", "starting_structure": "a calculated one from the Alexandria database", "slab": {"atoms": 14, "thickness_A": 15.2, "surface_cell": {"a": 4.33, "b": 6.13, "gamma": 90.0}}}, "ground_state": {"method": "r²SCAN", "program": "dft", "energy_above_hull_meV_per_atom": 30, "magnetic_order": "none"}, "notes_on_the_results": {"notes": ["The remaining notes are on the crystal's structure and ground state.", "Only estimates put some other structures of this formula higher, so one may still be lower. They rest partly on a stored DFT result in the DFT code's r²SCAN+rVV10, shifted by a fit to the scale of the DFT code's r²SCAN, and partly on a structure that a learned potential relaxed, and DFT didn't.", "The ground state's bands, in r²SCAN, touch or overlap only slightly, and that functional can close a real gap."]}, "run_times": {"this_property": ["The learned potential PET-OMat, first guess at the structure, which DFT may not use (2 atoms): 10 s on 4 vCPUs (Intel Xeon).", "The learned potential PET-OMat, screening and relaxations of candidate slabs, 3 runs (at most 112 atoms): from 18 s (1 face) to 60 s (7 faces) on 16 vCPUs, summing to 1.8 min.", "r²SCAN relaxation in a fixed cell, 2 runs (cell with vacuum): 24 s (14 atoms, 54 k-points, 4 steps) and 40 s (20 atoms, 45 k-points, 6 steps) on 16 vCPUs (AMD EPYC).", "r²SCAN relaxation in a fixed cell (8 atoms, 81 k-points, cell with vacuum, 4 steps): 20 s on 4 vCPUs (AMD EPYC).", "r²SCAN single point, 2 runs (cell with vacuum): 26 s (14 atoms, 117 k-points) and 46 s (20 atoms, 91 k-points) on 16 vCPUs (AMD EPYC).", "r²SCAN single point, 4 runs: from 19 s (8 atoms, 169 k-points, cell with vacuum) to 83 s (4 atoms, 2,002 k-points) on 4 vCPUs (AMD EPYC), summing to 2.8 min.", "r²SCAN single point with band energies (20 atoms, 91 k-points, bands at 26 k-points, cell with vacuum): 52 s on 16 vCPUs (AMD EPYC).", "Together these used 92 vCPU-minutes.", "These runs were for 3 cuts of its faces together."]}}